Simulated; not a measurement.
{"property": "binding energies and charge levels of a defect pair", "host": "germanium", "formula": "Ge", "space_group": "Fd-3m", "defect": "Sn on a site of Ge next to a vacancy of Ge", "symbol": "Sn_Ge–v_Ge", "method": "The defects' values and the gaps are calculated by DFT, and not measured. The main ones are the hybrid HSE06's, with r²SCAN's beside them where those were obtained. The program is the DFT code, a plane-wave PAW code, at 420 eV, with one mean-value k-point in each supercell. In every functional the cell is held at r²SCAN's lattice, and the host's sites and the distances between them are r²SCAN's. At each charge r²SCAN relaxed many starts in the small cell (sites, bonds made or broken, spins and random moves), and the best of those in the main cell. HSE06 then relaxed the best few at the charges that might be stable, with further starts where a carrier might settle on one atom. In the main cell the lowest states' energies add r²SCAN's change from that k-point to a 2×2×2 mesh. Charged cells have Kumagai and Oba's correction (Phys. Rev. B 89, 195205), by our own code, with the static permittivity. Band edges are the perfect crystal's in the same functional, a hybrid's from a coarse mesh plus r²SCAN's change to a fine one, and they aren't shifted to the measured gap. As a check of the size, r²SCAN's lowest structures were relaxed again in the large cell. There is no spin–orbit coupling, dispersion term or vibrational energy. Each run's spin is collinear and fixed. Open shells with no net spin were tried only on dangling bonds in a covalent crystal, or where some moments had turned over by themselves. Holes on separate anions were mostly tried only with parallel spins, so their net spin is undecided.", "known_error": "Against 60 measured levels of pairs, most of them in Si and none a deep one in an oxide, this method's HSE06 missed by 0.09 eV on average and by at most 0.42, so close levels or spins may be in the wrong order, and 14 of the 60 came out metastable or at or beyond a band's edge. Against 18 measured binding energies HSE06 missed by 0.21 eV on average and by at most 0.74, nearly always binding too strongly. Other functionals' values weren't checked against measurements. Levels in wide-gap oxides and nitrides are probably less sure, since they move with the share of exact exchange. The large cell moved about 95% of r²SCAN's levels and bindings by 0.09 eV or less, though it tends to move a layered host's further. Searching 61 defects again, with three times the random moves, found a lower state in HSE06 for 5 of them, by 0.2 to 0.5 eV, and at 7 of 183 stable charges.", "definitions": "The two parts are nearest neighbours of their kinds of site, and an interstitial lies beside its partner or on an atom beside it. A binding energy is the separate parts' energy less the pair's, so it's positive where they attract. At a fixed charge the parts share it in the cheapest way that their counted states allow, which may leave a hole (h⁺) or an electron (e⁻) to the crystal. At a given Fermi level each has its own stable charge, and electrons come and go at that level. A neutral defect is the lowest of its neutral state and its charged ones with their carriers given to the crystal, at the band's edge or self-trapped. Each charge has the lowest sites, shape and spin that were found for it, so a level may join states on unlike sites. Levels are thermodynamic. Stable charges, structures and unlabelled values are HSE06's. A level at or just beyond an edge is of a localised state, and may lie inside the real gap, above all where HSE06's is too narrow. Another functional's values are for the same charges, from its own valence band, and may lie outside its own gap. They're left out where no such state was obtained in it, or its lowest isn't counted. A state isn't counted if a carrier has over 30% of its weight spread on the far half of the atoms, so shallow, hydrogen-like levels are missing, and such a donor or acceptor shows as charged across the gap. Nor is one in which the host breaks down at an extreme charge, by joining its anions with more holes than the parts bring or by further atoms leaving their sites, though most that have a milder charge's shape do count, as do most pairs with v_O at +2. Such states weren't searched in full. A state's energy is its cell's less the perfect cell's, with its electrons exchanged at the valence band's top and no reservoir for its atoms. Its nearest atoms are in Å from its middle. An atom's moment is the spin in its share of the cell, which can be a neighbour's dangling bond's. A small v is a vacancy.", "notes_with_values_in_HSE06_unless_they_name_another_method": ["Some of these results are doubtful; see the notes after them."], "band_gap_eV": {"HSE06": 0.75, "r2SCAN": 0.35}, "binding_energies": {"at_fixed_charge": [{"reaction": "Sn_Ge(0) + v_Ge(-1) → Sn_Ge–v_Ge(-1)", "binding_eV": {"HSE06": 0.93}}, {"reaction": "Sn_Ge(0) + v_Ge(-2) → Sn_Ge–v_Ge(-2)", "binding_eV": {"HSE06": 0.92, "r2SCAN": 0.89, "r2SCAN_in_the_large_cell": 1.0}}], "by_fermi_level_in_HSE06": [{"fermi_level": "the valence band's top", "reaction": "Sn_Ge(0) + v_Ge(0) + e⁻ → Sn_Ge–v_Ge(-1)", "binding_eV": {"HSE06": 0.76}}, {"fermi_level": "mid-gap", "reaction": "Sn_Ge(0) + v_Ge(-2) → Sn_Ge–v_Ge(-2)", "binding_eV": {"HSE06": 0.92}}, {"fermi_level": "the conduction band's bottom", "reaction": "Sn_Ge(0) + v_Ge(-4) → Sn_Ge–v_Ge(-2) + 2 e⁻", "binding_eV": {"HSE06": 0.72}}], "between_neutral_defects_in_HSE06": {"binding_eV": {"HSE06": 0.76}, "with_their_carriers_in_the_crystal": ["Sn_Ge–v_Ge(-1)"]}}, "stable_charges_in_HSE06": [-1, -2], "charge_transition_levels": [{"transition": "(-1/-2)", "above_valence_band_eV": {"HSE06": 0.34}, "below_conduction_band_in_HSE06_eV": 0.41}], "parts_alone": {"Sn_Ge": {"stable_charges_in_HSE06": [0], "charge_transition_levels": []}, "v_Ge": {"stable_charges_in_HSE06": [0, -1, -2, -3, -4], "charge_transition_levels": [{"transition": "(0/-1)", "above_valence_band_eV": {"HSE06": 0.17, "r2SCAN": 0.11, "r2SCAN_in_the_large_cell": 0.1}, "below_conduction_band_in_HSE06_eV": 0.58}, {"transition": "(-1/-2)", "above_valence_band_eV": {"HSE06": 0.33, "r2SCAN": 0.24, "r2SCAN_in_the_large_cell": 0.24}, "below_conduction_band_in_HSE06_eV": 0.42}, {"transition": "(-2/-3)", "above_valence_band_eV": {"HSE06": 0.58, "r2SCAN": 0.46, "r2SCAN_in_the_large_cell": 0.39}, "below_conduction_band_in_HSE06_eV": 0.17}, {"transition": "(-3/-4)", "above_valence_band_eV": {"HSE06": 0.71, "r2SCAN": 0.59, "r2SCAN_in_the_large_cell": 0.55}, "below_conduction_band_in_HSE06_eV": 0.04}], "levels_at_or_just_beyond_an_edge_in_HSE06": [{"transition": "(+1/0)", "above_valence_band_eV": {"HSE06": -0.02, "r2SCAN": -0.18, "r2SCAN_in_the_large_cell": -0.07}, "below_conduction_band_in_HSE06_eV": 0.77}]}}, "states": [{"method": "HSE06, with r²SCAN's change to the finer mesh in its energy", "charge": -1, "stable_for_fermi_levels_eV": [0.0, 0.34], "net_spin_μB": 1, "structure": "One Sn lies between the sites, with 6 Ge at 2.85 to 2.89 Å. A 4-fold site of Ge is empty, 1.23 Å from the Sn. A 4-fold site of Ge is empty, 1.22 Å from the Sn. The two empty sites are 2.46 Å apart. Its largest moments, in μB, are 0.10 on Ge, 0.10 on Ge, 0.10 on Ge and 0.10 on Ge.", "energy_eV": {"HSE06": 2566.191}, "of_which_Kumagai_Oba_correction_eV": 0.119, "nearest_atoms": ["Sn 0.00 0.00 0.00", "Ge 1.96 1.96 -0.70", "Ge -1.96 -1.96 0.71", "Ge 1.96 -0.75 1.98", "Ge -0.75 1.96 1.98", "Ge 0.75 -1.96 -1.98", "Ge -1.96 0.75 -1.98"]}, {"method": "HSE06, with r²SCAN's change to the finer mesh in its energy", "charge": -2, "stable_for_fermi_levels_eV": [0.34, 0.75], "net_spin_μB": 0, "structure": "One Sn lies between the sites, with 6 Ge at 2.85 to 2.86 Å. A 4-fold site of Ge is empty, 1.22 Å from the Sn. A 4-fold site of Ge is empty, 1.23 Å from the Sn. The two empty sites are 2.46 Å apart.", "energy_eV": {"HSE06": 2566.532}, "of_which_Kumagai_Oba_correction_eV": 0.346, "nearest_atoms": ["Sn 0.00 0.00 0.00", "Ge 1.96 1.95 -0.71", "Ge -1.95 -1.95 0.71", "Ge 1.95 -0.74 1.94", "Ge -0.74 1.95 1.94", "Ge 0.75 -1.95 -1.94", "Ge -1.95 0.75 -1.94"]}, {"method": "HSE06", "charge": -3, "stable_for_fermi_levels_eV": null, "net_spin_μB": 1, "structure": "One Sn lies between the sites, with 6 Ge at 2.85 to 2.86 Å. A 4-fold site of Ge is empty, 1.22 Å from the Sn. A 4-fold site of Ge is empty, 1.24 Å from the Sn. The two empty sites are 2.46 Å apart. Its largest moments, in μB, are 0.11 on Sn.", "energy_eV": {"HSE06": 2567.473}, "of_which_Kumagai_Oba_correction_eV": 0.686}, {"method": "HSE06", "charge": -4, "stable_for_fermi_levels_eV": null, "net_spin_μB": 0, "structure": "One Sn lies between the sites, with 6 Ge at 2.84 to 2.85 Å. A 4-fold site of Ge is empty, 1.22 Å from the Sn. A 4-fold site of Ge is empty, 1.24 Å from the Sn. The two empty sites are 2.46 Å apart.", "energy_eV": {"HSE06": 2568.351}, "of_which_Kumagai_Oba_correction_eV": 1.15}], "search": {"charges_tried": [-4, -3, -2, -1, 0, 1, 2], "r2SCAN_relaxations_in_the_small_cell": 325, "r2SCAN_relaxations_in_the_main_cell": 18, "HSE06_relaxations": 6}, "host_crystal": {"lattice": "relaxed in r²SCAN", "primitive_cell_Å": ["0.0000 2.8377 -2.8377", "-2.8373 -2.8377 0.0000", "0.0000 2.8377 2.8377"], "atoms_Å": ["Ge -2.1280 0.7094 -2.1283", "Ge -0.7093 2.1283 2.1283"], "static_permittivity_in_r2SCAN_xx_yy_zz": [17.6, 17.6, 17.6], "supercells": {"small": {"atoms": 64, "nearest_image_Å": 11.3}, "main": {"atoms": 216, "nearest_image_Å": 17.0, "matrix": [[3, 6, 3], [3, 0, 3], [3, 0, -3]], "k_point": [0.23, -0.23, -0.25]}, "large": {"atoms": 440, "nearest_image_Å": 23.7}}}, "notes_on_the_results": {"notes_with_values_in_HSE06_unless_they_name_another_method": ["Sn_Ge–v_Ge(0) has a state whose carrier is too diffuse for this cell (31% of it is on the far half of the atoms), which isn't counted. As the cell gives it, it would be stable by up to 0.16 eV, so a level near that band may be missing.", "v_Ge(0) has another spin within 0.1 eV, so its spin is undecided.", "v_Ge(-1) has another spin within 0.1 eV, so its spin is undecided.", "v_Ge(-2) has another spin within 0.1 eV, so its spin is undecided."]}, "run_times": ["search of many r²SCAN relaxations, four at a time, in the small cell, 11 runs (63 to 64 atoms): 844 to 2,724 s each on 16 vCPUs (AMD EPYC).", "r²SCAN relaxation, in the main cell: 79 s on 32 vCPUs (AMD EPYC).", "r²SCAN relaxation, in the main cell, 21 runs: 6 to 22 s each on one H100.", "HSE06 band edges, in the primitive cell (2 atoms): 10 s on 32 vCPUs (AMD EPYC).", "r²SCAN band edges, in the primitive cell, 2 runs (2 atoms): 6 to 20 s each on 32 vCPUs (AMD EPYC).", "HSE06 relaxation, in the main cell, 7 runs: 16 to 44 s each on one H100.", "r²SCAN single point, in the main cell on 2×2×2 k-points: 239 s on 32 vCPUs (AMD EPYC).", "r²SCAN single point, in the main cell on 2×2×2 k-points, 15 runs: 10 to 21 s each on one H100.", "r²SCAN single point, in the main cell, 6 runs: 5 to 8 s each on one H100.", "r²SCAN relaxation, in the large cell, 4 runs: 14 to 33 s each on one H100."]}